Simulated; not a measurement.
{"formula": "BaPd(PO4)2", "space_group": "C2/m", "property": "Seebeck coefficient against doping and temperature", "of": {"carriers": "electrons"}, "method": {"name": "Boltzmann equation at a constant relaxation time, on r²SCAN's bands with spin–orbit coupling", "program": "The DFT code and BoltzTraP2 26.3.1", "known_error": "In our only tests with gaps over 1 eV in r²SCAN, on three oxides and TiCoSb, whose gaps reach 2.2 eV, it fell short of all 14 measured coefficients, typically by a third."}, "notes": ["BoltzTraP2 interpolated the bands from 232 k-points that symmetry leaves distinct, and misses further points near the edges by about 1 meV.", "Each mass is that of one parabolic band with as many electrons and the same conductivity or Seebeck coefficient. Those are of the electrons alone, and count the undoped crystal's own among them.", "While one sign of carrier conducts, the coefficient depends on how the relaxation time changes with energy, and not on its length. The second set of values has scattering in proportion to the density of states, which in doped crystals missed measurements by more, nearly always falling short, and sometimes had the wrong sign.", "Doping only moves the Fermi level in the static crystal's bands, which is crude at 10²¹ per cm³. Phonon drag and polarons are left out, and whether the crystal can be so doped or so heated isn't calculated.", "The remaining notes are on the crystal's structure and ground state.", "In our tests on compounds of Rh, Ir, Pd, Pt or Au with oxygen or a halogen, the gap in r²SCAN was typically 30 to 50% narrower than HSE06's, which may itself be too wide."], "caution": "Some of these results are doubtful; see the notes after them.", "structure": {"cell": {"a": 7.972, "b": 5.216, "c": 7.779, "beta": 95.59}, "sites": [["Ba", "2a", 0, 0, 0], ["Pd", "2c", 0, 0, 0.5], ["P", "4i", 0.3747, 0, 0.6963], ["O", "4i", 0.2471, 0, 0.5371], ["O", "4i", 0.3152, 0, 0.8753], ["O", "8j", 0.0098, 0.2577, 0.3118]], "relaxed_in": "r²SCAN", "starting_structure": "a calculated one from the Open Quantum Materials Database"}, "values": {"net_doping_per_cm3": [1e+18, 1e+19, 1e+20, 1e+21], "seebeck_coefficient_microvolt_per_K": {"300 K": [-682, -484, -289, -116], "600 K": [-756, -557, -359, -165], "900 K": [-698, -585, -388, -189]}, "seebeck_coefficient_with_scattering_by_density_of_states_microvolt_per_K": {"300 K": [-622, -424, -234, -105], "600 K": [-732, -534, -338, -157], "900 K": [-658, -571, -374, -178]}, "seebeck_coefficient_by_axis_microvolt_per_K": {"best conducting": {"300 K": [-698, -500, -306, -130], "600 K": [-767, -569, -371, -173], "900 K": [-726, -592, -394, -192]}, "second": {"300 K": [-631, -432, -235, -41], "600 K": [-689, -491, -292, -97], "900 K": [-528, -535, -339, -152]}, "third": {"300 K": [-641, -443, -245, -52], "600 K": [-713, -515, -317, -131], "900 K": [-472, -569, -377, -183]}}, "conductivity_over_relaxation_time_1e18_per_ohm_m_s": {"300 K": [0.014, 0.14, 1.4, 12], "600 K": [0.012, 0.12, 1.2, 11], "900 K": [0.012, 0.11, 1.0, 9.9]}, "conductivity_over_relaxation_time_by_axis_1e18_per_ohm_m_s": {"best conducting": {"300 K": [0.032, 0.32, 3.2, 31], "600 K": [0.03, 0.3, 3.0, 29], "900 K": [0.031, 0.28, 2.8, 27]}, "second": {"300 K": [0.0094, 0.093, 0.88, 4.7], "600 K": [0.0048, 0.047, 0.46, 3.1], "900 K": [0.0038, 0.032, 0.31, 2.4]}, "third": {"300 K": [0.0017, 0.017, 0.16, 0.94], "600 K": [0.00095, 0.0095, 0.092, 0.68], "900 K": [0.00096, 0.0073, 0.072, 0.61]}}, "undoped_seebeck_coefficient_microvolt_per_K": {"600 K": -312, "900 K": -178}, "undoped_seebeck_coefficient_with_scattering_by_density_of_states_microvolt_per_K": {"600 K": -163, "900 K": -41}, "undoped_seebeck_coefficient_by_axis_microvolt_per_K": {"best conducting": {"600 K": -472, "900 K": -321}, "second": {"600 K": 395, "900 K": 437}, "third": {"600 K": -756, "900 K": -454}}, "undoped_conductivity_over_relaxation_time_1e18_per_ohm_m_s": {"600 K": 5.1e-05, "900 K": 0.005}, "undoped_conductivity_over_relaxation_time_by_axis_1e18_per_ohm_m_s": {"best conducting": {"600 K": 0.00012, "900 K": 0.012}, "second": {"600 K": 3e-05, "900 K": 0.0029}, "third": {"600 K": 5.6e-06, "900 K": 0.00044}}, "undoped_carriers_of_each_sign_per_cm3": {"600 K": 2600000000000000.0, "900 K": 2.9e+17}, "fermi_level_above_the_conduction_band_bottom_eV": {"300 K": [-0.14, -0.08, -0.02, 0.07], "600 K": [-0.34, -0.22, -0.1, 0.04], "900 K": [-0.55, -0.38, -0.2, 0.0]}, "conductivity_mass_in_electron_masses": {"300 K": [2.0, 2.0, 2.0, 2.3], "600 K": [2.4, 2.4, 2.4, 2.5], "900 K": [2.7, 2.7, 2.7, 2.9]}, "seebeck_mass_in_electron_masses": {"300 K": [4.3, 4.3, 4.3, 4.3], "600 K": [3.8, 3.8, 3.8, 3.5], "900 K": [3.2, 3.2, 3.2, 2.9]}, "highest_power_factor_over_relaxation_time_1e10_W_per_m_K2_s": {"300 K": 18, "600 K": 30, "900 K": 35}, "doping_at_that_power_factor_per_cm3": {"300 K": 6e+20, "600 K": 9e+20, "900 K": 1e+21}, "seebeck_coefficient_at_that_power_factor_microvolt_per_K": {"300 K": -156, "600 K": -178, "900 K": -189}, "gap_of_these_bands_eV": 1.3}, "ground_state": {"method": "r²SCAN", "program": "dft", "energy_above_hull_meV_per_atom": 2, "magnetic_order": "none"}, "notes_on_the_results": {"notes": ["The undoped crystal's own electrons and holes change the coefficient by 10 μV/K or more up to 10¹⁸ per cm³ at 900 K, and the second set's often at heavier doping and lower temperature too. Those values hang on the gap, and on giving electrons and holes the same relaxation time. r²SCAN usually makes a gap too narrow. HSE06 gives these bands a gap of 2.62 eV.", "The bands have a gap of 1.30 eV, against a gap of 1.29 eV without spin–orbit coupling.", "Within 0.3 eV of their bottom, the conduction bands have minima at the zone-boundary point k = (0.5, 0.5, 0) (2 valleys) and at Γ (one valley, 0.19 eV higher). Here k is in the reciprocal axes of the conventional cell. Valleys with a barrier of under 15 meV between them count as one.", "The undoped values hang on the gap, and the coefficient above all on the assumption that electrons and holes have the same relaxation time. At 600 K they hold only for a perfect crystal, since a real one's defects can outnumber so few carriers. At 600 K the coefficient can be tens of μV/K off, since the sums count no state over 18 kT from the Fermi level. At 300 K the gap is too wide for the sums to give them.", "The values without an axis are for grains of all orientations side by side. In so low a symmetry the axes are the conductivity's principal ones, which are found anew at each doping and temperature. It can conduct under 5% as well along the third as it does at best, so the coefficient there is of little use, and a few carriers of the other sign can set it.", "The highest power factor is sought among the dopings of 10¹⁷ to 10²¹ per cm³ that give the coefficient the carriers' own sign, and leave the Fermi level within 0.5 eV of the gap. At 900 K it is still rising at one of those limits."]}, "run_times": {"this_property": ["r²SCAN+SOC single point with band energies, 2 runs (12 atoms, 64 k-points): 14 s (bands at 78 k-points) and 26 s (bands at 194 k-points) on 16 vCPUs (AMD EPYC).", "BoltzTraP2, band interpolation and Boltzmann transport (12 atoms, 7 bands, 232 irreducible k-points): 4 s on 4 vCPUs (AMD EPYC).", "BoltzTraP2, band interpolation and search for valleys (12 atoms, 7 bands, 232 irreducible k-points): 2 s on 4 vCPUs (AMD EPYC).", "Together these used 11 vCPU-minutes."]}}